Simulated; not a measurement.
{"formula": "AuGaGe", "space_group": "P6_3mc", "property": "plasma frequency and Fermi velocity", "method": {"name": "r²SCAN", "program": "The DFT code and BoltzTraP2 26.3.1", "known_error": "In our tests on 28 metals, its plasma frequencies missed the measured ones by 13% in the median and were mostly too high, most of all in the magnets Fe and FeSn, at 1.7 and 2.6 times the measured."}, "notes": ["BoltzTraP2 interpolated the bands from 135 irreducible k-points. The sums over the Fermi surface are at 300 K, without spin–orbit coupling. The plasma frequency is Drude's, unscreened. All electrons are taken to have one mean free path λ, which isn't calculated. Correlations that make electrons heavier are left out."], "values": {"plasma_frequency_eV": 4.46, "rms_fermi_velocity_1e5_m_per_s": 8.12, "resistivity_times_mean_free_path_1e-16_ohm_m2": 20.6, "lowest_plasma_frequency_eV": 3.28, "highest_plasma_frequency_eV": 4.95, "resistivity_times_mean_free_path_along_best_axis_1e-16_ohm_m2": 17.3, "resistivity_times_mean_free_path_along_worst_axis_1e-16_ohm_m2": 32.9}, "structure": {"cell": {"a": 4.406, "c": 7.471}, "sites": [["Au", "2a", 0, 0, 0], ["Ga", "2b", "1/3", "2/3", 0.0893], ["Ge", "2b", "1/3", "2/3", 0.4214]], "relaxed_in": "r²SCAN", "starting_structure": "a calculated one from the Alexandria database"}, "ground_state": {"method": "r²SCAN", "program": "dft", "energy_above_hull_meV_per_atom": 93, "magnetic_order": "none"}, "notes_on_the_results": {"notes": ["The plasma frequency is 4.95 eV in the ab plane and 3.28 along c, with a root mean square of 4.46. On their own k-mesh, these sums have 0.24 states per eV and atom at the Fermi level.", "The resistivity times λ is 17.3 × 10⁻¹⁶ Ω m² in the ab plane and 32.9 along c, with a harmonic mean of 20.6."]}, "run_times": {"this_property": ["r²SCAN single point with band energies, 2 runs (6 atoms, 486 k-points): 11 s (bands at 64 k-points) and 17 s (bands at 135 k-points) on 4 vCPUs (AMD EPYC).", "r²SCAN single point with band energies (6 atoms, 486 k-points, bands at 320 k-points): 19 s on 16 vCPUs (Intel Xeon).", "BoltzTraP2, band interpolation and Boltzmann transport, 2 runs (6 atoms, 5 bands): 11 s (64 irreducible k-points) and 12 s (135 irreducible k-points) on 4 vCPUs (Intel Xeon).", "Together these used 8.5 vCPU-minutes."]}}